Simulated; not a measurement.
{"formula": "Ba3NF3", "space_group": "P2_1/m", "property": "point defect", "of": {"defect": "C on N's site"}, "method": {"name": "DD-RSH-CAM supercell at one k-point, with the atoms held where r²SCAN left them after a search in PBEsol, and corrected for its size", "program": "VASP 6.6.1, with our DFT code for the band gap and the permittivities, and pydefect 0.10.1 for the correction", "known_error": "Four deep acceptors' levels were 0.4 to 1.2 eV deeper than measured."}, "notes": ["Charges from +1 to −1 were calculated, in a supercell of 56 atoms whose images lie 11.1 Å apart. There, at one mean-value k-point, away from Γ, VASP relaxed nine defect structures with PBEsol, and then, with r²SCAN, the best at each charge that the defect held. A relaxation stops, often at its first step in the second functional, once it is predicted to gain under 4 meV more in the first or 8 meV in the second, and that gain is counted. One that runs out of steps may have up to 50 meV left. The size correction (after Kumagai and Oba) uses a static permittivity of 14 to 37 by axis.", "VASP then ran DD-RSH-CAM on four of the defect's structures and on the perfect cell, with the atoms held. Those are the states that were stable in r²SCAN or might become so, and the hybrid hasn't tested any other charge. The valence-band top is the perfect cell's highest level, moved by r²SCAN's step from its k-point to the true top, and the gap of 3.5 eV is DD-RSH-CAM's by our DFT code. DD-RSH-CAM's share of exact exchange falls from 100% at short range to 28% at long range, which is the inverse of the crystal's electronic permittivity, and is half way between at 0.4 Å.", "Each charge's spin was chosen at a k-point that splits degenerate levels, and in PBEsol unless another came close there, so a higher one may be the true one. Only the nearest neighbours are listed, so longer bonds may be left out.", "In our tests on seven alkali halides, DD-RSH-CAM's gap was within 0.45 eV of the measured one in five, and 0.8 and 1.3 eV too wide in the two fluorides. So this gap may be too wide, and levels may lie nearer one edge or both than is given.", "The remaining notes are on the crystal's structure and ground state.", "The gap in r²SCAN is typically 20 to 30% too narrow, by our tests."], "structure": {"cell": {"a": 7.602, "b": 4.052, "c": 10.602, "beta": 102.14}, "sites": [["Ba", "2e", 0.0831, 0.25, 0.3677], ["Ba", "2e", 0.2247, 0.25, 0.9244], ["Ba", "2e", 0.5933, 0.25, 0.3453], ["N", "2e", 0.1675, 0.25, 0.657], ["F", "2e", 0.0103, 0.25, 0.108], ["F", "2e", 0.5544, 0.25, 0.0977], ["F", "2e", 0.6478, 0.25, 0.6053]], "relaxed_in": "r²SCAN", "starting_structure": "a calculated one from the Alexandria database"}, "values": {"host_band_gap_eV": 3.47, "stable_charges": [1, 0, -1], "transition_levels": [{"charges": "+1/0", "above_valence_band_eV": 1.86, "below_conduction_band_eV": 1.61}, {"charges": "0/-1", "above_valence_band_eV": 2.59, "below_conduction_band_eV": 0.88}]}, "ground_state": {"method": "r²SCAN", "program": "our DFT code", "energy_above_hull_meV_per_atom": 41, "magnetic_order": "none"}, "notes_on_the_results": {"notes": ["As the Fermi level rises through the gap, the defect's charge goes from +1 to 0, then −1. (+1/0) lies 1.86 eV above the valence-band top and 1.61 eV below the conduction-band bottom. (0/−1) lies 2.59 eV above the valence-band top and 0.88 eV below the conduction-band bottom.", "Counting from the valence-band top, the study from r²SCAN's energies, in HSE06's gap of 2.3 eV, has (+1/0) at 0.96 eV; (0/−1) at 1.68 eV. That puts (+1/0) 1.32 eV and (0/−1) 0.59 eV below HSE06's conduction-band bottom.", "At a charge of −1, it has 6 Ba at 2.77 to 2.96 Å, where N had 6 Ba at 2.73 to 3.00 Å. At a charge of 0, with one unpaired electron and 69% of the atoms' spin on one C, it has 6 Ba at 2.70 to 3.01 Å, where N had 6 Ba at 2.73 to 3.00 Å. At a charge of +1, with two unpaired electrons and 76% of the atoms' spin on one C, it has 6 Ba at 2.85 to 3.12 Å, where N had 6 Ba at 2.73 to 3.00 Å."]}, "run_times": {"this_property": ["Our DFT code, r²SCAN DFPT permittivity and Born charges with their ground state (14 atoms, 48 k-points, further k-points of its own for the field's response): 20 s on 16 vCPUs (AMD EPYC).", "Our DFT code, RPA@r²SCAN dielectric matrix at one q-point with its ground state (14 atoms, 2 k-points, 1,332 empty bands, 150 eV screening cutoff): 43 s on 16 vCPUs (Intel Xeon).", "Our DFT code, DD-RSH-CAM single point (14 atoms, 30 k-points): 2.6 min on 16 vCPUs (Intel Xeon).", "Our DFT code, DD-RSH-CAM's screened stand-in single point with band energies (14 atoms, 30 k-points, bands at 5 k-points): 4.3 min on 16 vCPUs (Intel Xeon).", "Our DFT code, r²SCAN single point (14 atoms, 30 k-points): 10 s on 4 vCPUs (Intel Xeon).", "Our DFT code, HSE06 single point with band energies (14 atoms, 30 k-points, bands at 5 k-points): 84 s on 16 vCPUs (AMD EPYC).", "Our DFT code, r²SCAN single point with band energies (14 atoms, 70 k-points, bands at 4 k-points): 17 s on 4 vCPUs (Intel Xeon).", "Our DFT code, r²SCAN DFPT Γ-point phonons, permittivity and Born charges with their ground state (14 atoms, 48 k-points, further k-points of its own for the field's response): 52 s on 16 vCPUs (AMD EPYC).", "pydefect, finite-size charge corrections, 17 runs: 2 to 4 s each on 4 vCPUs (AMD EPYC), summing to 50 s.", "Its runs, timed or not, include those on the perfect crystal, and the semilocal search for the defect's structures."]}}